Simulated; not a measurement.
{"formula": "Rb4CaNp3O12", "space_group": "Im-3m", "property": "electric field gradients and quadrupole couplings", "method": {"name": "r²SCAN+U (U = 1 eV on Np)", "program": "dft", "known_error": "In our tests on 74 crystals, none a known magnet or with a U, 83 quadrupole couplings lay typically 10% from the measured ones, but small ones can be far off, and in four salts with nearly degenerate d orbitals Fe's Mössbauer splittings were mostly 1.6 to 3 times too large."}, "notes": ["The gradients are for atoms at rest. Vzz is the tensor's principal value of largest size. A coupling is the size of eQVzz/h, for the isotope's tabulated quadrupole moment Q (Stone, IAEA, INDC(NDS)-0833, 2021). A site's number counts its element's sites in the structure's order.", "Spin–orbit coupling is left out, which can move the gradients at and beside Np. In our tests it moved some heavy elements' by next to nothing, and Bi's in Bi₂Se₃ by over half.", "The gradients are those of the magnetic state, whose order, uneven filling of the orbitals or slight distortion can give a site a gradient or an asymmetry that the structure's symmetry forbids. Where it makes a site's atoms differ, the largest is given. An NQR line leaves out the hyperfine field of that order, which would split it.", "The remaining notes are on the crystal's structure and ground state.", "The ground state's moments on neptunium are the spins alone, without the orbital moments that spin–orbit coupling brings. The real moments on neptunium, and their order, may be quite different, or they may vanish.", "With spin–orbit coupling a gap in r²SCAN+U is usually too narrow, so it needn't be nearer the real one than the gap without.", "r²SCAN+U can choose the wrong magnetic order, or give one to a crystal that really has none."], "caution": "The crystal's structure or ground state is in some doubt; see the notes after the results.", "structure": {"cell": {"a": 8.621}, "sites": [["Rb", "8c", 0.25, 0.25, 0.25], ["Ca", "2a", 0, 0, 0], ["Np", "6b", 0, 0.5, 0.5], ["O", "12d", 0.25, 0, 0.5], ["O", "12e", 0.2763, 0, 0]], "relaxed_in": "r²SCAN+U (U = 1 eV on Np)", "starting_structure": "a calculated one from the Alexandria database"}, "values": {"sites": {"Rb": {"Vzz_1e21_V_per_m2": 2.4, "asymmetry": 0.0, "Vzz_axis": "along ⟨111⟩", "isotope": "87Rb", "quadrupole_coupling_size_MHz": 7.73, "highest_NQR_line_MHz": 3.87}, "Ca": {"Vzz_1e21_V_per_m2": 0.0}, "Np": {"Vzz_1e21_V_per_m2": null}, "O1": {"Vzz_1e21_V_per_m2": 4.16, "asymmetry": 0.0, "isotope": "17O", "quadrupole_coupling_size_MHz": 2.58, "highest_NQR_line_MHz": 0.773}, "O2": {"Vzz_1e21_V_per_m2": 3.83, "asymmetry": 0.0, "isotope": "17O", "quadrupole_coupling_size_MHz": 2.37, "highest_NQR_line_MHz": 0.711}}}, "ground_state": {"method": "r²SCAN+U", "program": "dft", "energy_above_hull_meV_per_atom": 0, "magnetic_order": "antiferromagnetic"}, "notes_on_the_results": {"notes": ["In 10²¹ V/m², Vzz comes out as +34.2 (asymmetry 0.00) at Np. That isn't given as a value, since the f shell may be partly filled, and this calculation can't be relied on for which of its orbitals are filled.", "Among the atoms of Rb, Vzz lies along 4 different directions.", "The remaining notes are on the crystal's structure and ground state.", "The electrons with a U may settle in several states, and this is the lowest that a search found in this cell.", "The ground state's band edges weren't searched for again with spin–orbit coupling, so its gap with that may be too wide."]}, "run_times": {"this_property": ["r²SCAN+U single point with electric field gradients (40 atoms, 54 k-points, spin-polarised): 87 s on 16 vCPUs (Intel Xeon)."]}}